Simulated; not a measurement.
{"formula": "Rb2SnSi3O9", "space_group": "P6_3/m", "property": "elastic stiffness", "method": {"name": "r²SCAN, from the stresses under strains of about 1% with the atoms relaxed, at 0 K", "program": "dft", "known_error": "In our tests of r²SCAN on semiconductors and insulators without moments, the bulk modulus was typically 6% from the measured one (167 crystals), and the shear modulus 4%, mostly too high (57)."}, "notes": ["The constants are the independent ones, in Voigt's notation, with x along a and y in the plane of a and b.", "The first three moduli are a polycrystal's, as Hill's means of Reuss's and Voigt's bounds, and they give the sound speeds and the Debye temperature. The hydrostatic bulk modulus is a single crystal's, in the limit of zero pressure. The minimum conductivity is Cahill's estimate of what vibrations alone would carry in the same solid fully disordered, at high temperature, and isn't the crystal's.", "An elastically stable crystal can still have unstable vibrations.", "The values leave out spin–orbit coupling.", "The remaining notes are on the crystal's structure and ground state.", "The gap in r²SCAN is typically 20 to 30% too narrow, by our tests."], "structure": {"cell": {"a": 7.002, "c": 10.079}, "sites": [["Rb", "4f", "1/3", "2/3", 0.0595], ["Sn", "2b", 0, 0, 0], ["Si", "6h", 0.3834, 0.1369, 0.25], ["O", "6h", 0.4959, 0.4073, 0.25], ["O", "12i", 0.0322, 0.7769, 0.6141]], "relaxed_in": "r²SCAN", "starting_structure": "a measured one from the Crystallography Open Database"}, "values": {"bulk_modulus_GPa": 80.3, "shear_modulus_GPa": 49.9, "young_modulus_GPa": 124, "poisson_ratio": 0.24, "elastically_stable": true, "elastic_constants_GPa": {"C11": 141, "C12": 30.9, "C13": 52.9, "C33": 180, "C44": 44.3}, "density_g_per_cm3": 4.02, "hydrostatic_bulk_modulus_GPa": 79.0, "bulk_modulus_bounds_GPa": [79.0, 81.6], "shear_modulus_bounds_GPa": [49.5, 50.3], "universal_anisotropy_index": 0.11, "bulk_over_shear_modulus": 1.61, "young_moduli_along_x_y_z_GPa": [123, 123, 147], "linear_compressibilities_along_x_y_z_per_TPa": [5.03, 5.03, 2.6], "longitudinal_sound_speed_km_per_s": 6.04, "transverse_sound_speed_km_per_s": 3.52, "mean_sound_speed_km_per_s": 3.91, "debye_temperature_K": 480, "minimum_lattice_thermal_conductivity_W_per_m_K": 1.2}, "ground_state": {"method": "r²SCAN", "program": "dft", "energy_above_hull_meV_per_atom": 0, "magnetic_order": "none"}, "run_times": {"this_property": ["r²SCAN relaxation in a fixed cell for the elastic constants, 5 runs (30 atoms, 48 k-points): from 10 s (2 steps) to 34 s (5 steps) on 16 vCPUs (AMD EPYC), summing to 1.7 min."]}}